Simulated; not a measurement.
{"formula": "Pd2Cu3", "space_group": "C2/m", "property": "electric field gradients and quadrupole couplings", "method": {"name": "r²SCAN", "program": "our DFT code", "known_error": "In our tests on 74 crystals, 83 quadrupole couplings of various elements lay typically 10% from the measured ones, and within 25% four times in five, though small ones can be far off."}, "notes": ["The gradients are for atoms at rest. Vzz is the tensor's principal value of largest size. A coupling is the size of eQVzz/h, for the isotope's tabulated quadrupole moment Q (Stone, IAEA, INDC(NDS)-0833, 2021). A site's number counts its element's sites in the structure's order.", "The gradient at Pd is what is left of large parts that cancel. In our repeats of gradients over 0.3 × 10²¹ V/m² that passed our other checks, our DFT code's and VASP's sizes differed by over a quarter at 3 of 36 sites of Pd and 12 of 55 of Pt."], "caution": "Some of these results are doubtful; see the notes after them.", "structure": {"cell": {"a": 8.21, "b": 3.757, "c": 5.813, "beta": 133.76}, "sites": [["Pd", "4i", 0.4077, 0, 0.2002], ["Cu", "2a", 0, 0, 0], ["Cu", "4i", 0.1974, 0, 0.5943]], "relaxed_in": "r²SCAN", "starting_structure": "a calculated one from the Alexandria database"}, "values": {"sites": {"Pd": {"Vzz_1e21_V_per_m2": -1.55, "asymmetry": 0.48, "isotope": "105Pd", "quadrupole_coupling_size_MHz": 24.7, "highest_NQR_line_MHz": 7.13}, "Cu1": {"Vzz_1e21_V_per_m2": 2.39, "asymmetry": 0.22, "Vzz_axis": "at 84° to its shortest bond (to Pd)", "isotope": "63Cu", "quadrupole_coupling_size_MHz": 12.7, "highest_NQR_line_MHz": 6.42}, "Cu2": {"Vzz_1e21_V_per_m2": -0.42, "asymmetry": 0.42, "Vzz_axis": "along its bonds to Cu and Pd", "isotope": "63Cu", "quadrupole_coupling_size_MHz": 2.22, "highest_NQR_line_MHz": 1.14}}}, "ground_state": {"method": "r²SCAN", "program": "our DFT code", "energy_above_hull_meV_per_atom": 13, "magnetic_order": "none"}, "notes_on_the_results": {"notes": ["By Löwdin's projections, Cu1's d orbitals hold 9.79 electrons, and dxy + dx²−y² − (dxz + dyz)/2 − dz² is 0.00, with z along the axis of Vzz; Cu2's d orbitals hold 9.79 electrons, and dxy + dx²−y² − (dxz + dyz)/2 − dz² is 0.00, with z along the axis of Vzz. These counts move charge from anions to cations, so they compare only between sites with like neighbours, and to about 0.03 electron. A positive imbalance makes Vzz more positive, but uneven p orbitals, which aren't counted, often outweigh it.", "At Pd, a coarser mesh of k-points may change the gradient by up to a quarter, or by 0.04 × 10²¹ V/m² where it is small."]}, "run_times": {"this_property": ["Our DFT code, r²SCAN single point with electric field gradients, 2 runs (5 atoms): 18 s (2,916 k-points) and 27 s (6,000 k-points) on 16 vCPUs (AMD EPYC).", "Our DFT code, r²SCAN single point (5 atoms, 1,296 k-points): 33 s on 4 vCPUs (AMD EPYC).", "Together these used 14 vCPU-minutes."]}}